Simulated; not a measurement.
{"formula": "CuNi3Se4", "space_group": "P-4m2", "property": "magnetic moments under pressure", "method": {"name": "r²SCAN, from cells of slightly less and more volume with the shape and atoms relaxed, at 0 K", "program": "dft", "known_error": "In our tests of r²SCAN on three strongly magnetic metals, the net moment's fall with pressure was within 12% of the measured one in two of them, but three times too small in YFe₂, and in 29 crystals whose d ln m/d ln V was 1 or more, another meta-GGA found no magnetic order in half, and typically differed by a factor of two in the rest."}, "notes": ["The remaining notes are on the crystal's structure and ground state.", "Without a U, r²SCAN can turn an insulating sulfide or selenide with moments into a metal, as r²SCAN did GaV₄S₈ in our tests, though most such metals had no gap in HSE06 either."], "caution": "The crystal's structure or ground state is in some doubt; see the notes after the results.", "values": {"log_moment_slope_with_log_volume": 6.21, "hydrostatic_bulk_modulus_GPa": 78.0}, "structure": {"cell": {"a": 3.775, "c": 10.706}, "sites": [["Cu", "1a", 0, 0, 0], ["Ni", "1d", 0, 0, 0.5], ["Ni", "2f", 0.5, 0.5, 0.2554], ["Se", "2g", 0, 0.5, 0.1331], ["Se", "2g", 0, 0.5, 0.6214]], "relaxed_in": "r²SCAN", "starting_structure": "a calculated one from the Alexandria database"}, "ground_state": {"method": "r²SCAN", "program": "dft", "energy_above_hull_meV_per_atom": 93, "magnetic_order": "antiferromagnetic"}, "notes_on_the_results": {"notes": ["With 2% less and more volume (steps of 0.02 in ln V), and the shape and atoms relaxed, in the same magnetic order, the pressure changes by +1.63 and −1.49 GPa, which is a bulk modulus of 78.0 GPa. Each 1% of volume changes a by 0.33% and c by 0.34%.", "The integral of the spin density's size, which is 0.22 μB per atom, changes by −13.39% when squeezed and by +11.45% when stretched, so d ln m/d ln V is 6.21.", "The remaining notes are on the crystal's structure and ground state.", "Only some starts reach its moments, and DFT often gives such a metal moments that the real one lacks, so this one's may not be real."]}, "run_times": {"this_property": ["r²SCAN relaxation in a fixed cell, 5 runs (16 atoms, 392 k-points, spin-polarised): from 80 s (2 steps) to 3.1 min (4 steps) on 16 vCPUs (Intel Xeon), summing to 9.0 min."]}}